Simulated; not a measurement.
{"formula": "Ni7Pt5", "space_group": "Pmmm", "property": "Bader charges", "method": {"name": "r²SCAN, with Bader's analysis of the density", "program": "our DFT code", "known_error": "In our tests on over 100 crystals, our DFT code's and VASP's mean charges of an element differed by 0.01 e in the median, and by about 0.3 e at most, in perchlorates, where our DFT code's match a calculation with all the electrons."}, "notes": ["Sites are numbered by element in the order of the structure's list, and are given only where an element's atoms differ by 0.05 e or more.", "A Bader charge is not an oxidation state: in a salt it's usually smaller, and in an alloy it also counts how the atoms share the space.", "Our own script averages the atoms' charges, and gives any maximum of the density on a bond between two like atoms of a non-metal or metalloid to those atoms.", "Electrons between the atoms, as in an electride, count as an atom's unless the density has a maximum there.", "The values leave out spin–orbit coupling.", "The remaining notes are on the crystal's structure and ground state.", "Another structure of this formula, one from Alexandria in space group P2, lies 12 meV per atom below the crystal.", "r²SCAN can give a metal moments that are too large, or that the real one lacks, and can choose the wrong order."], "structure": {"cell": {"a": 3.692, "b": 5.27, "c": 7.887}, "sites": [["Ni", "1a", 0, 0, 0], ["Ni", "2r", 0, 0.5, 0.3254], ["Ni", "4v", 0.5, 0.2505, 0.1597], ["Pt", "1e", 0, 0.5, 0], ["Pt", "2p", 0.5, 0.2564, 0.5], ["Pt", "2q", 0, 0, 0.3138]], "relaxed_in": "r²SCAN", "starting_structure": "a calculated one from the Alexandria database"}, "values": {"mean_charges_e": {"Ni": 0.31, "Pt": -0.43}, "charges_of_unlike_sites_e": {"Ni1": 0.3, "Ni2": 0.37, "Ni3": 0.28, "Pt1": -0.7, "Pt2": -0.31, "Pt3": -0.42}, "mean_basin_volumes_Å3": {"Ni": 10.3, "Pt": 16.2}}, "ground_state": {"method": "r²SCAN", "program": "our DFT code", "energy_above_hull_meV_per_atom": 36, "magnetic_order": "ferromagnetic"}, "run_times": {"this_property": ["Our DFT code, r²SCAN single point with Bader charges (12 atoms, 560 k-points, spin-polarised): 72 s on 16 vCPUs (AMD EPYC)."]}}